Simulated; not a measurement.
{"formula": "CsSbSe2", "space_group": "P2_1/c", "property": "an insulator's gap by self-consistent GW, with excitons in the screening", "method": {"name": "QSGW with the vertex, starting from the crystal as relaxed in r²SCAN+rVV10", "program": "VASP 6.6.1; our DFT code", "as_run": ["QSGW with the vertex, by VASP on top of our DFT code's G₀W₀, on the structure that r²SCAN+rVV10 relaxed in our DFT code, without spin–orbit coupling or phonons. Starting from HSE06, the levels and orbitals are iterated in both G and the screening, first plainly and then with the attraction between electrons and holes in the screening."], "by_quantity": ["band gap, least direct gap: QSGW with the vertex"], "in_general": "Quasiparticle self-consistent GW, with a vertex that adds the attraction between electrons and holes to its screening, and so removes most of plain QSGW's excess. A like method missed measured gaps by 0.3 eV on average over 101 crystals (Großmann and colleagues, 2025). Spin–orbit coupling and phonons, which both narrow gaps, are left out. Our DFT code calculates the first step and VASP the further cycles. Our own scripts extrapolate the first step in plane waves and k-points, add the cycles' change, corrected for their coarse mesh, and interpolate onto denser bands.", "caveats": ["The vertex's step is from 3 k-points, with 52 filled bands and 64 empty ones. The numerical error is about ±0.24 eV, its largest part from the vertex's bands and cycles."]}, "notes": ["QSGW with the vertex, by VASP on top of our DFT code's G₀W₀, on the structure that r²SCAN+rVV10 relaxed in our DFT code, without spin–orbit coupling or phonons. Starting from HSE06, the levels and orbitals are iterated in both G and the screening, first plainly and then with the attraction between electrons and holes in the screening.", "The attraction between electrons and holes makes the electrons screen more strongly, and that is what narrows the gap."], "values": {"band_gap_by_QSGW_with_the_vertex_in_eV": 2.51, "least_direct_gap_by_QSGW_with_the_vertex_in_eV": 2.76}, "structure": {"cell": {"a": 7.569, "b": 10.193, "c": 7.477, "beta": 102.74}, "sites": [["Cs", "4e", 0.1655, 0.5614, 0.2881], ["Sb", "4e", 0.4096, 0.1692, 0.369], ["Se", "4e", 0.1725, 0.2477, 0.5453], ["Se", "4e", 0.3233, 0.5699, 0.7964]], "relaxed_in": "r²SCAN+rVV10", "starting_structure": "a measured one from the Crystallography Open Database"}, "notes_on_the_results": {"notes": ["Band gap by QSGW with the vertex: 2.51 eV, indirect, from a point near k = (0.01, 0, 0.37) to the zone-boundary point k = (0.5, 0, 0). The least direct gap is 2.76 eV, at the zone-boundary point k = (0.5, 0, 0). Here k is in the reciprocal axes of the conventional cell.", "Between the two edge states HSE06 gives a gap of 1.93 eV, one step of GW from it gives 2.52, QSGW gives 2.75 and QSGW with the vertex gives 2.51.", "Spin–orbit coupling narrows r²SCAN's gap by 0.02 eV, which isn't included."], "on_the_method": {"uncertainty_of_the_calculation": {"band gap": "0.24 eV"}}}, "run_times": {"this_calculation": ["Our DFT code, G₀W₀@HSE06 quasiparticle energies with their ground state, 2 runs (16 atoms, 1,390 bands, 100 eV screening cutoff): 65 s (4 k-points) and 1.9 min (8 k-points) on 16 vCPUs (Intel Xeon).", "Our DFT code, G₀W₀@r²SCAN quasiparticle energies with their ground state, 2 runs (16 atoms, 2 k-points): 48 s (1,390 bands, 100 eV screening cutoff) and 2.2 min (1,499 bands, 105 eV screening cutoff) on 4 vCPUs (AMD EPYC).", "Our DFT code, G₀W₀@r²SCAN quasiparticle energies with their ground state (16 atoms, 2 k-points, 2,832 bands, 165 eV screening cutoff): 1.9 min on 16 vCPUs (AMD EPYC).", "Our DFT code, G₀W₀@r²SCAN quasiparticle energies with their ground state (16 atoms, 2 k-points, 5,481 bands, 260 eV screening cutoff): 3.9 min on 60 vCPUs (AMD EPYC).", "Our DFT code, r²SCAN+rVV10 single point with band energies, 2 runs (16 atoms, 16 k-points): 9 s (bands at 2 k-points) and 9 s (bands at 1 k-point) on 4 vCPUs (AMD EPYC).", "Our DFT code, r²SCAN single point (16 atoms, 16 k-points): 9 s on 4 vCPUs (AMD EPYC).", "Our DFT code, r²SCAN single point (16 atoms, 72 k-points): 17 s on 16 vCPUs (Intel Xeon).", "Our DFT code, r²SCAN single point with band energies, 2 runs (16 atoms, 16 k-points): 11 s (bands at 28 k-points) and 14 s (bands at 71 k-points) on 16 vCPUs (AMD EPYC).", "Our DFT code, r²SCAN single point with band energies (16 atoms, 16 k-points, bands at 1 k-point): 9 s on 4 vCPUs (AMD EPYC).", "Our DFT code, r²SCAN+SOC single point with band energies (16 atoms, 16 k-points, with a search for the band edges over many further k-points): 23 s on 16 vCPUs (AMD EPYC)."]}}